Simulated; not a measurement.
{"formula": "Ta7Fe6", "space_group": "R-3m", "property": "surface energy and work function", "of": {"face": "(0 0 0 1)", "terminations": ["Ta, with Ta at 0.43 Å and Ta at 0.87 Å beneath it as cut", "3 Fe, with Ta at 1.15 Å beneath it as cut"]}, "method": {"name": "r²SCAN on a slab", "program": "dft", "known_error": "In our r²SCAN tests on four faces of Fe and Ni, work functions were 0.25 to 1.0 eV too low, and Fe's mean surface energy matched measurement; other magnets' are untested."}, "notes": ["The slab was started in the crystal's magnetic order, and no other was tried at the face.", "The surface stress is rough: in our test on one face of a metal, it went from 0.8 to 1.9 N/m with the mesh and the thickness.", "The moments are sizes, for each element's outermost atoms, however deep those lie. Each is within a sphere whose radius is about 0.4 of its atom's shortest bond, so a change in that bond at the face changes the value by that alone.", "The cut breaks 57.1 Ta–Fe (2.58 to 2.99 Å) and 4.8 Ta–Ta (2.85 Å) bonds per nm², for the two new faces together.", "The slab's two sides differ, so its energy and stress are their means, and any pair of numbers is in the order of the terminations.", "The slab is bare and stoichiometric. A learned potential (PET-OMat) chose its cut and starting positions, from which r²SCAN relaxed it, with its middle held. A reconstruction may have been missed, and no other thickness was tried.", "The values leave out spin–orbit coupling.", "The remaining notes are on the crystal's structure and ground state.", "r²SCAN can give a metal moments that are too large, or that the real one lacks, and can choose the wrong order."], "values": {"mean_surface_energy_J_per_m2": 2.81, "work_function_eV": [4.33, 4.84], "mean_tensile_surface_stress_averaged_over_directions_N_per_m": 2.1, "outer_atoms_move_out_from_slab_middle_A": [{"Ta": -0.27}, {"Fe": -0.12}], "moment_within_spheres_of_topmost_atoms_μB": [{"Fe": 2.33}, {"Fe": 2.48}], "their_moment_within_spheres_in_the_crystal_μB": [{"Fe": 2.29}, {"Fe": 2.29}]}, "structure": {"cell": {"a": 4.928, "c": 27.499}, "sites": [["Ta", "3a", 0, 0, 0], ["Ta", "6c", 0, 0, 0.1667], ["Ta", "6c", 0, 0, 0.3491], ["Ta", "6c", 0, 0, 0.4526], ["Fe", "18h", 0.1642, 0.8358, 0.7443]], "relaxed_in": "r²SCAN", "starting_structure": "a calculated one from the Materials Project", "slab": {"atoms": 26, "thickness_A": 18.3, "surface_cell": {"a": 4.93, "b": 4.93, "gamma": 120.0}}}, "ground_state": {"method": "r²SCAN", "program": "dft", "energy_above_hull_meV_per_atom": 0, "magnetic_order": "antiferromagnetic"}, "run_times": {"this_property": ["The learned potential PET-OMat, first guess at the structure, which DFT may not use (13 atoms): 8 s on 4 vCPUs (AMD EPYC).", "The learned potential PET-OMat, screening and relaxations of candidate slabs, 3 runs (at most 96 atoms): from 69 s (1 face) to 2.6 min (13 faces) on 16 vCPUs (Intel Xeon), summing to 5.1 min.", "r²SCAN relaxation in a fixed cell, 5 runs (spin-polarised, cell with vacuum): from 96 s (26 atoms, 64 k-points, 6 steps) to 14 min (78 atoms, 16 k-points, 8 steps) on 16 vCPUs (AMD EPYC), summing to 34 min.", "r²SCAN single point, 10 runs (spin-polarised): from 86 s (13 atoms, 968 k-points) to 12 min (78 atoms, 36 k-points, cell with vacuum) on 16 vCPUs (AMD EPYC), summing to 44 min.", "Together these used 22 vCPU-hours.", "These runs were for 5 cuts of its faces together."]}}